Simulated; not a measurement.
{"material": "amorphous SiO₂/largely crystalline HfO₂ with an oxide layer of Bi, at 3.6×10¹⁴ cations/cm²", "family": "thinner and thicker dipole layers between amorphous silica and largely crystalline hafnia", "design": {"dopant": "Bi", "codopant": null, "share": 50, "cations": 4}, "added_cations_1e14_per_cm2": {"Bi": 3.63}, "method": "Learned potentials made this structure. NEP89 quenched the two films, and PET-MAD relaxed them, and then, with every mass set to 25 u, melted the middle of the stack at 5000 K, held it at 3200 K for 4.5 ps, cooled it to 1400 K in 9 ps and then to 100 K, and relaxed it. r²SCAN at 500 eV (PAW, Γ point, dipole correction) then relaxed it for up to 12 steps, towards 0.12 eV/Å. Atoms tagged 0 stayed where the potentials put them, and those tagged 2 moved as one body. The undoped stacks' and crystalline oxides' values were calculated beforehand in the DFT code, with the same PAW files. A threshold shift is the vacuum step of a blank, which is the same stack with a layer of HfO₂, less this stack's. The blank's layer has as many cations as this one. What HSE06 adds to the blank is taken from a blank with eight. No cell was tested for whether bonds still join the silica to the hafnia.", "check_against_measurements": "At this dose the method failed its check. With La, Al and Y, mean shifts from the blank were 0.165 V off, where predicting no shift gives 0.166, though the three came out in the measured order. From the stack with no layer, which wasn't the check's zero, they were 0.05 V off. The measured values were interpolated or scaled from other doses, and the other elements and quantities are unchecked at this one. No measured shift was compared for Bi.", "limits": "There is no silicon channel, gate metal or fixed charge, and the layer was put at the interface by hand. The potentials have no explicit long-range electrostatics. PET-MAD's energies favour large dipoles more than r²SCAN's do, so it probably exaggerates differences between layers. The slab's free faces can set its gap. The melt's height is fixed by an assumed volume for each oxide, which the added thickness mostly repeats.", "note": "This is one small glass. Its step scatters from glass to glass by 0.6 to 1.2 V, depending on the layer, so only the mean of many is a prediction. A state's shares are as the DFT code divides it among the atoms, and another division would give other shares.", "zero_of_the_shifts": "The blank only adds HfO₂ to HfO₂, which should shift nothing, yet its vacuum step lies 0.21 ± 0.05 V from that of the stack with no layer, for an unknown cause. So the zero of these shifts is unsure by about that much, and those from the blank were mostly more negative than the measured ones.", "threshold_shift_of_all_cells_V": {"mean": -0.483, "standard_error": 0.069, "cells": 128, "mean_from_the_stack_with_no_layer": -0.269}, "r2SCAN": {"vacuum_step_hafnia_less_silica_eV": -0.008, "slab_gap_eV": 3.191, "highest_filled_state_shares": {"O": 0.95, "Si": 0.0, "Hf": 0.05, "Bi": 0.0}, "lowest_empty_state_shares": {"O": 0.41, "Si": 0.03, "Hf": 0.02, "Bi": 0.54}, "threshold_shift_V": -1.363, "largest_force_left_eV_per_angstrom": 0.064, "dopants": {"Bi": {"effective_coordination_number": 3.71, "oxygen_bond_angstrom": 2.197, "share_of_its_oxygens_on_Si": 0.62, "share_of_its_oxygens_on_Hf": 0.54}}, "Si_O_Si_bridges": 42, "oxygens_on_one_Si": 12, "O_O_bonds": 0}, "structure_from_the_learned_potentials": {"cell_angstrom": [10.5, 10.5, 28.0], "elements": "O O O O O O O O O Si O O Si Si O Si Si Si O O O O O O O Si O O O O O Si O O O O O O O O O O Si Si Si O Si O O O Si O O O Si Si O O Si Si Si O Si O Si Si O O Si O Si Si O Hf O O O O O O O Hf Hf O O O Hf Hf O Hf O O O Hf Hf O Hf O O O Hf O O O O O O Hf O O O O Hf O O Hf O Hf Hf O O O O Hf O Hf O O O O O Hf O Hf Hf O Hf Hf O Hf O Hf O O O Bi Bi O O O O Bi O Bi", "tags": "1001000100101011101011011101100011011110001100100000001011101111101100002221211212211121211222111111121212112122211111221221121112222212212221221111111111", "positions_angstrom": [[5.122, 4.382, 10.893], [7.977, 2.748, 6.813], [0.426, 9.484, 7.395], [3.053, 9.846, 11.921], [2.584, 2.646, 5.685], [4.185, 0.449, 6.146], [9.515, 9.741, 5.208], [1.717, 5.959, 9.847], [2.039, 4.202, 7.712], [7.746, 1.691, 8.008], [1.613, 8.719, 10.141], [6.371, 1.012, 7.552], [3.133, 1.588, 9.164], [0.568, 9.525, 5.769], [3.23, 9.067, 14.981], [5.052, 4.376, 9.282], [1.522, 7.222, 10.837], [9.56, 9.828, 8.183], [8.538, 0.947, 11.469], [1.297, 8.131, 5.271], [8.634, 5.893, 10.172], [4.185, 0.48, 9.612], [8.597, 4.931, 5.571], [8.479, 8.984, 12.276], [7.418, 2.213, 9.508], [5.028, 3.341, 12.146], [0.085, 3.268, 6.183], [8.37, 6.155, 12.8], [2.142, 0.707, 14.076], [8.351, 9.051, 7.427], [9.152, 0.88, 8.013], [5.559, 10.349, 6.804], [5.489, 4.217, 13.424], [0.113, 6.988, 11.568], [2.138, 6.81, 7.447], [1.944, 1.139, 10.289], [9.482, 9.513, 9.777], [6.51, 10.35, 10.324], [3.581, 2.712, 12.43], [9.245, 4.48, 8.155], [2.243, 1.184, 7.838], [7.773, 6.522, 7.522], [9.423, 5.828, 11.623], [3.921, 8.447, 11.825], [9.147, 3.828, 6.647], [1.614, 5.299, 5.389], [1.933, 10.115, 15.233], [8.038, 7.598, 5.186], [1.598, 0.23, 5.436], [6.657, 4.666, 8.782], [1.607, 3.85, 6.193], [4.051, 5.562, 8.705], [10.165, 6.702, 6.551], [6.602, 9.758, 5.665], [7.097, 1.311, 10.817], [1.216, 6.734, 6.112], [0.357, 10.296, 11.823], [5.049, 8.417, 12.955], [5.191, 9.744, 9.582], [2.69, 1.112, 6.268], [4.743, 4.67, 14.82], [2.755, 7.273, 11.962], [9.291, 9.993, 11.343], [4.656, 8.438, 10.378], [1.749, 10.141, 10.974], [8.066, 5.465, 8.703], [4.088, 2.951, 9.03], [6.119, 2.114, 11.83], [8.619, 6.443, 6.15], [5.19, 9.317, 8.036], [2.451, 5.576, 8.46], [8.099, 9.102, 5.816], [5.573, 3.96, 20.997], [4.104, 7.461, 22.384], [2.808, 2.214, 22.759], [4.197, 5.496, 18.424], [5.25, 9.21, 22.81], [7.006, 5.81, 19.171], [4.714, 3.344, 15.765], [8.103, 3.962, 20.807], [1.735, 0.376, 16.654], [6.69, 5.71, 21.288], [1.439, 2.213, 21.284], [4.332, 2.481, 18.532], [10.049, 7.469, 17.294], [9.7, 3.948, 16.962], [1.44, 9.212, 21.282], [0.436, 5.588, 17.405], [0.001, 2.21, 22.811], [2.1, 6.993, 14.959], [7.251, 7.538, 17.137], [2.809, 9.215, 22.757], [2.807, 5.716, 22.758], [4.103, 0.46, 22.387], [8.28, 3.952, 18.679], [4.782, 0.423, 16.499], [2.966, 3.822, 18.722], [6.394, 9.269, 15.162], [1.559, 2.321, 19.086], [5.668, 5.847, 15.463], [6.084, 9.369, 17.187], [2.854, 7.462, 20.8], [1.78, 8.895, 18.919], [5.248, 5.71, 22.81], [3.316, 5.479, 14.547], [8.058, 5.713, 22.763], [9.844, 0.503, 17.21], [5.709, 2.254, 17.248], [0.323, 3.963, 20.998], [6.952, 9.299, 19.079], [0.324, 7.463, 20.997], [0.002, 9.212, 22.81], [9.354, 7.462, 22.39], [7.138, 0.669, 17.176], [6.976, 2.248, 19.141], [5.89, 5.998, 17.448], [6.82, 4.074, 17.261], [0.42, 9.297, 17.492], [4.102, 3.96, 22.388], [8.104, 0.462, 20.805], [9.498, 9.271, 18.986], [8.06, 2.214, 22.765], [8.105, 7.461, 20.805], [0.492, 2.247, 17.393], [1.685, 5.725, 19.125], [6.691, 2.212, 21.29], [4.713, 7.952, 17.761], [9.504, 2.317, 18.852], [0.444, 5.882, 15.125], [2.853, 0.462, 20.801], [5.575, 0.462, 20.998], [9.356, 0.461, 22.388], [0.325, 0.462, 20.994], [1.439, 5.714, 21.284], [3.058, 7.316, 18.702], [5.25, 2.211, 22.814], [6.691, 9.212, 21.287], [8.4, 0.575, 18.733], [5.577, 7.461, 20.996], [9.353, 3.961, 22.391], [8.059, 9.214, 22.762], [8.51, 7.48, 18.738], [2.851, 3.962, 20.803], [0.001, 5.712, 22.812], [1.762, 3.951, 17.114], [1.479, 2.322, 12.9], [7.197, 7.838, 13.539], [0.835, 8.89, 15.308], [9.494, 5.631, 18.874], [10.121, 4.466, 12.227], [0.465, 2.892, 14.681], [9.529, 4.402, 14.406], [2.164, 6.926, 16.874], [4.808, 10.473, 14.407]]}, "structure_after_r2SCAN": {"cell_angstrom": [10.5, 10.5, 28.0], "elements": "O O O O O O O O O Si O O Si Si O Si Si Si O O O O O O O Si O O O O O Si O O O O O O O O O O Si Si Si O Si O O O Si O O O Si Si O O Si Si Si O Si O Si Si O O Si O Si Si O Hf O O O O O O O Hf Hf O O O Hf Hf O Hf O O O Hf Hf O Hf O O O Hf O O O O O O Hf O O O O Hf O O Hf O Hf Hf O O O O Hf O Hf O O O O O Hf O Hf Hf O Hf Hf O Hf O Hf O O O Bi Bi O O O O Bi O Bi", "tags": "1001000100101011101011011101100011011110001100100000001011101111101100002221211212211121211222111111121212112122211111221221121112222212212221221111111111", "positions_angstrom": [[5.143, 4.448, 10.858], [7.977, 2.748, 6.813], [0.426, 9.484, 7.395], [3.121, 9.887, 11.9], [2.584, 2.646, 5.685], [4.185, 0.449, 6.146], [9.515, 9.741, 5.208], [1.752, 6.005, 9.852], [2.039, 4.202, 7.712], [7.746, 1.691, 8.008], [1.682, 8.799, 10.106], [6.371, 1.012, 7.552], [3.145, 1.604, 9.16], [0.568, 9.525, 5.769], [3.373, 9.397, 14.81], [5.06, 4.387, 9.263], [1.541, 7.309, 10.802], [9.56, 9.828, 8.183], [8.574, 0.97, 11.438], [1.297, 8.131, 5.271], [8.639, 5.935, 10.141], [4.192, 0.488, 9.574], [8.597, 4.931, 5.571], [8.498, 9.018, 12.275], [7.423, 2.234, 9.494], [5.128, 3.466, 12.144], [0.085, 3.268, 6.183], [8.401, 6.227, 12.762], [2.207, 0.956, 13.81], [8.351, 9.051, 7.427], [9.152, 0.88, 8.013], [5.559, 10.349, 6.804], [5.629, 4.419, 13.343], [0.1, 7.127, 11.469], [2.138, 6.81, 7.447], [1.99, 1.21, 10.316], [9.494, 9.515, 9.769], [6.497, 10.397, 10.34], [3.694, 2.855, 12.492], [9.245, 4.48, 8.155], [2.243, 1.184, 7.838], [7.773, 6.522, 7.522], [9.449, 5.936, 11.583], [3.97, 8.475, 11.819], [9.147, 3.828, 6.647], [1.614, 5.299, 5.389], [2.062, 10.424, 15.019], [8.038, 7.598, 5.186], [1.598, 0.23, 5.436], [6.657, 4.666, 8.782], [1.607, 3.85, 6.193], [4.051, 5.562, 8.705], [10.165, 6.702, 6.551], [6.602, 9.758, 5.665], [7.13, 1.347, 10.82], [1.216, 6.734, 6.112], [0.388, 10.316, 11.804], [5.11, 8.422, 12.924], [5.202, 9.758, 9.582], [2.69, 1.112, 6.268], [4.881, 5.033, 14.678], [2.742, 7.353, 11.973], [9.322, 10.002, 11.345], [4.669, 8.444, 10.355], [1.793, 10.199, 10.993], [8.066, 5.465, 8.703], [4.1, 2.963, 9.021], [6.191, 2.206, 11.834], [8.619, 6.443, 6.15], [5.19, 9.317, 8.036], [2.451, 5.576, 8.46], [8.099, 9.102, 5.816], [5.784, 4.38, 20.77], [4.314, 7.881, 22.158], [3.018, 2.634, 22.532], [4.377, 5.911, 18.202], [5.46, 9.63, 22.583], [7.187, 6.242, 18.932], [4.805, 3.796, 15.715], [8.313, 4.382, 20.58], [1.919, 0.718, 16.422], [6.9, 6.13, 21.061], [1.65, 2.633, 21.058], [4.546, 2.88, 18.386], [10.207, 7.874, 17.081], [9.866, 4.377, 16.756], [1.651, 9.632, 21.055], [0.621, 6.008, 17.225], [0.212, 2.63, 22.584], [2.219, 7.339, 14.741], [7.425, 7.941, 16.876], [3.019, 9.635, 22.53], [3.017, 6.136, 22.531], [4.314, 0.88, 22.16], [8.476, 4.364, 18.465], [4.96, 0.838, 16.242], [3.16, 4.221, 18.498], [6.545, 9.644, 14.931], [1.769, 2.722, 18.836], [5.862, 6.228, 15.223], [6.263, 9.764, 16.971], [3.064, 7.882, 20.573], [1.966, 9.296, 18.697], [5.459, 6.13, 22.583], [3.481, 5.841, 14.373], [8.268, 6.133, 22.537], [10.029, 0.909, 16.977], [5.893, 2.658, 17.083], [0.534, 4.383, 20.771], [7.149, 9.683, 18.841], [0.535, 7.883, 20.77], [0.212, 9.632, 22.583], [9.565, 7.882, 22.163], [7.314, 1.065, 16.965], [7.183, 2.665, 18.91], [6.065, 6.397, 17.24], [7.008, 4.483, 17.042], [0.596, 9.692, 17.289], [4.313, 4.38, 22.161], [8.314, 0.882, 20.578], [9.687, 9.686, 18.77], [8.27, 2.634, 22.538], [8.315, 7.881, 20.579], [0.694, 2.649, 17.14], [1.88, 6.137, 18.91], [6.901, 2.632, 21.063], [4.895, 8.357, 17.533], [9.706, 2.736, 18.606], [0.581, 6.216, 14.935], [3.064, 0.882, 20.574], [5.786, 0.882, 20.771], [9.566, 0.881, 22.162], [0.535, 0.882, 20.767], [1.649, 6.134, 21.057], [3.24, 7.724, 18.481], [5.46, 2.631, 22.588], [6.902, 9.632, 21.06], [8.605, 0.992, 18.505], [5.788, 7.881, 20.77], [9.564, 4.381, 22.164], [8.269, 9.634, 22.536], [8.682, 7.902, 18.512], [3.061, 4.382, 20.576], [0.211, 6.132, 22.585], [1.937, 4.376, 16.903], [1.552, 2.657, 12.809], [7.206, 7.918, 13.633], [0.964, 9.218, 15.099], [9.678, 6.05, 18.68], [10.239, 4.619, 12.157], [0.635, 3.144, 14.672], [9.645, 4.664, 14.384], [2.327, 7.324, 16.658], [4.928, 10.795, 14.192]]}, "run_times": ["melt and quench of 2 cells with the learned potential PET-MAD, 64 runs (154 atoms): 1,754 to 5,091 s each on 4 vCPUs (AMD EPYC, Intel Xeon).", "r²SCAN relaxation, 128 runs (154 atoms): 95 to 1,143 s each on 16 vCPUs (AMD EPYC, Intel Xeon).", "HSE06 single point, 4 runs (154 atoms): 344 to 1,081 s each on 16 vCPUs (AMD EPYC, Intel Xeon)."]}